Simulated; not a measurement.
{"material": "amorphous SiO₂/largely crystalline HfO₂ with an oxide layer of 50% W and 50% Zr", "family": "dipole layers between amorphous silica and largely crystalline hafnia", "design": {"dopant": "W", "codopant": "Zr", "share": 50}, "added_cations_1e14_per_cm2": {"W": 3.63, "Zr": 3.63}, "method": "Learned potentials made this structure. NEP89 quenched the two films, and PET-MAD relaxed them, and then, with every mass set to 25 u, melted the middle of the stack at 5000 K, held it at 3200 K for 4.5 ps, cooled it to 1400 K in 9 ps and then to 100 K, and relaxed it. r²SCAN at 500 eV (PAW, Γ point, dipole correction) then relaxed it for up to 12 steps, towards 0.12 eV/Å. Atoms tagged 0 stayed where the potentials put them, and those tagged 2 moved as one body. The undoped stacks' and crystalline oxides' values were calculated beforehand in the DFT code, with the same PAW files. A threshold shift is the vacuum step of a blank, which is the same stack with a layer of HfO₂, less this stack's.", "check_against_measurements": "This method missed its check: for six elements, differences between mean shifts were 0.32 V off, where 0.25 was allowed and predicting no change gives 0.44. That supports a large change's direction, and not its size. The other quantities are unchecked. No measured shift was compared for W. No measured shift was compared for Zr.", "limits": "There is no silicon channel, gate metal or fixed charge, and the layer was put at the interface by hand. The potentials have no explicit long-range electrostatics. PET-MAD's energies favour large dipoles more than r²SCAN's do, so it probably exaggerates differences between layers. The slab's free faces can set its gap. The melt's height is fixed by an assumed volume for each oxide, which the added thickness mostly repeats.", "note": "This is one small glass. Its step scatters from glass to glass by 0.6 to 1.2 V, depending on the layer, so only the mean of many is a prediction. A state's shares are as the DFT code divides it among the atoms, and another division would give other shares.", "zero_of_the_shifts": "The blank only adds HfO₂ to HfO₂, which should shift nothing, yet its vacuum step lies 0.26 ± 0.05 V from that of the stack with no layer, for an unknown cause. So the zero of these shifts is unsure by about that much, and those from the blank were mostly more negative than the measured ones. This layer's mean shift is negative from the blank and positive from the stack with no layer, so the calculation doesn't show which way it moves a threshold.", "threshold_shift_of_all_cells_V": {"mean": -0.053, "standard_error": 0.065, "cells": 128, "mean_from_the_stack_with_no_layer": 0.211}, "r2SCAN": {"vacuum_step_hafnia_less_silica_eV": -0.587, "slab_gap_eV": 2.359, "highest_filled_state_shares": {"Si": 0.0, "O": 0.96, "Hf": 0.04, "Zr": 0.0, "W": 0.0}, "lowest_empty_state_shares": {"Si": 0.03, "O": 0.4, "Hf": 0.0, "Zr": 0.0, "W": 0.57}, "threshold_shift_V": -1.495, "largest_force_left_eV_per_angstrom": 0.076, "dopants": {"W": {"effective_coordination_number": 4.68, "oxygen_bond_angstrom": 1.846, "share_of_its_oxygens_on_Si": 0.38, "share_of_its_oxygens_on_Hf": 0.24}, "Zr": {"effective_coordination_number": 4.92, "oxygen_bond_angstrom": 2.052, "share_of_its_oxygens_on_Si": 0.16, "share_of_its_oxygens_on_Hf": 0.53}}, "Si_O_Si_bridges": 41, "oxygens_on_one_Si": 14, "O_O_bonds": 0}, "structure_from_the_learned_potentials": {"cell_angstrom": [10.5, 10.5, 30.0], "elements": "Si Si Si O O Si O Si O O O O O Si O Si O Si O O O Si O O Si O O O O O Si Si Si O Si Si O Si O O O O Si O Si O O O O O Si Si O O O Si Si O O O Si O O Si O O O O O O O O Hf O O O Hf O O O O O O O O O O O Hf Hf O O O O Hf O Hf Hf Hf Hf Hf O O O O Hf O Hf O Hf Hf O O O O Hf O O Hf O Hf Hf Hf O O Hf Hf O Hf Hf O O O O Hf O O O O O O O O O O Zr W O O O O O O O O W O O O O O O W Zr W O O O O Zr O Zr", "tags": "1000001001111010101000100000111111001100000110100011111111101111011010001222122122122221111112211121212112121222112111222112211122122121112212211111111111111111111111111111", "positions_angstrom": [[4.207, 7.018, 11.834], [4.351, 6.326, 8.862], [2.448, 8.462, 8.013], [2.838, 4.144, 6.173], [7.627, 9.33, 5.315], [5.653, 1.527, 7.762], [5.194, 0.697, 9.063], [7.677, 0.293, 6.01], [6.146, 0.677, 6.443], [7.804, 2.508, 14.875], [8.172, 7.188, 12.583], [3.813, 6.478, 10.371], [5.385, 0.298, 12.378], [7.079, 5.138, 6.115], [8.414, 7.302, 15.257], [1.261, 4.443, 6.423], [0.646, 5.995, 10.1], [0.442, 7.311, 6.364], [3.48, 10.049, 10.852], [1.574, 8.473, 6.63], [0.241, 3.421, 5.622], [9.214, 2.897, 5.938], [3.009, 1.751, 12.144], [8.537, 1.519, 5.279], [8.112, 7.9, 5.945], [5.745, 7.101, 8.704], [7.882, 7.853, 7.566], [10.353, 6.924, 7.814], [1.704, 3.69, 10.588], [9.014, 2.659, 12.414], [0.219, 7.371, 9.381], [8.473, 3.468, 13.738], [8.292, 7.826, 11.087], [9.626, 3.926, 10.11], [7.291, 6.694, 8.555], [4.309, 4.074, 6.851], [7.26, 4.433, 13.229], [7.467, 7.644, 14.011], [3.362, 9.729, 8.361], [4.557, 2.524, 7.164], [8.149, 4.062, 5.554], [8.451, 0.153, 7.427], [8.473, 1.536, 8.296], [9.71, 8.159, 10.387], [3.689, 0.304, 9.454], [7.405, 5.312, 7.707], [1.436, 8.411, 9.27], [3.285, 7.091, 7.927], [7.002, 2.208, 8.366], [9.685, 7.836, 5.511], [3.734, 0.288, 12.268], [9.326, 9.278, 17.765], [7.418, 9.225, 11.102], [2.916, 7.388, 12.681], [4.267, 5.187, 16.274], [6.282, 9.433, 12.27], [2.945, 2.7, 10.799], [8.838, 1.51, 9.903], [10.024, 7.856, 17.525], [4.376, 4.826, 8.286], [8.635, 2.853, 10.828], [7.8, 6.626, 10.075], [4.381, 3.487, 10.966], [0.603, 4.451, 9.641], [0.984, 4.418, 8.042], [2.871, 1.704, 9.516], [5.011, 3.148, 13.591], [9.368, 2.627, 7.536], [7.043, 9.211, 13.69], [7.318, 6.586, 5.381], [1.026, 5.926, 5.785], [5.529, 4.662, 5.926], [3.756, 9.942, 20.411], [3.878, 6.361, 22.899], [6.365, 1.115, 24.658], [3.878, 9.86, 22.9], [9.458, 6.478, 20.493], [6.407, 6.361, 22.701], [1.16, 6.357, 22.722], [7.642, 0.976, 20.405], [6.364, 4.612, 24.655], [3.565, 1.107, 24.719], [4.962, 1.166, 21.043], [8.805, 8.109, 24.721], [1.119, 4.608, 24.678], [6.365, 8.118, 24.651], [9.134, 2.854, 22.906], [2.335, 9.821, 18.973], [8.737, 9.721, 20.61], [6.127, 1.555, 19.154], [7.807, 7.862, 20.845], [10.227, 8.263, 21.072], [2.03, 4.64, 14.049], [6.407, 9.868, 22.697], [2.416, 6.358, 24.302], [3.685, 1.341, 15.786], [2.974, 6.278, 20.52], [5.05, 4.931, 18.202], [10.252, 1.106, 23.201], [8.925, 2.718, 20.48], [7.658, 9.859, 24.286], [5.09, 6.26, 19.851], [1.161, 9.859, 22.72], [7.034, 3.335, 10.964], [9.66, 4.391, 14.366], [2.416, 2.857, 24.301], [1.744, 9.693, 15.564], [10.249, 4.606, 23.204], [7.742, 3.049, 18.821], [7.657, 6.359, 24.288], [2.416, 9.858, 24.302], [9.134, 9.857, 22.904], [3.391, 8.103, 21.086], [9.61, 2.377, 16.723], [6.409, 2.857, 22.698], [1.08, 1.02, 19.481], [2.354, 2.785, 19.151], [10.088, 1.052, 21.056], [7.657, 2.855, 24.287], [3.565, 8.108, 24.718], [4.996, 4.611, 23.182], [3.585, 2.705, 20.713], [6.513, 7.644, 19.306], [1.162, 2.852, 22.719], [3.88, 2.86, 22.902], [4.783, 7.1, 15.904], [3.271, 10.402, 17.144], [10.434, 2.881, 19.216], [4.995, 8.112, 23.18], [4.997, 1.11, 23.181], [5.516, 9.223, 19.776], [1.12, 8.11, 24.678], [8.803, 4.605, 24.719], [4.385, 8.87, 16.656], [10.25, 8.108, 23.204], [0.912, 5.852, 19.775], [2.432, 1.002, 20.957], [5.178, 3.337, 19.568], [1.121, 1.11, 24.678], [8.807, 1.105, 24.72], [9.379, 4.578, 21.143], [9.135, 6.358, 22.909], [3.564, 4.61, 24.716], [1.382, 1.024, 17.4], [9.32, 10.106, 16.379], [1.281, 4.329, 18.406], [2.106, 8.421, 14.131], [6.04, 6.662, 17.477], [6.017, 7.0, 14.396], [0.473, 8.158, 13.724], [7.083, 1.142, 17.334], [0.726, 2.248, 14.525], [8.361, 6.24, 18.842], [2.141, 3.567, 16.472], [3.047, 9.924, 13.414], [7.866, 2.709, 16.82], [0.195, 5.092, 16.681], [5.072, 5.668, 12.341], [3.098, 5.33, 18.62], [7.816, 4.549, 16.656], [3.449, 4.582, 21.342], [5.259, 8.215, 11.916], [0.882, 3.964, 15.12], [4.165, 3.181, 15.597], [5.73, 4.0, 12.204], [5.587, 3.178, 16.976], [4.389, 0.765, 18.559], [7.915, 9.095, 18.568], [2.764, 7.207, 15.274], [0.355, 0.69, 15.841], [10.023, 10.163, 18.98], [8.976, 6.255, 16.845]]}, "structure_after_r2SCAN": {"cell_angstrom": [10.5, 10.5, 30.0], "elements": "Si Si Si O O Si O Si O O O O O Si O Si O Si O O O Si O O Si O O O O O Si Si Si O Si Si O Si O O O O Si O Si O O O O O Si Si O O O Si Si O O O Si O O Si O O O O O O O O Hf O O O Hf O O O O O O O O O O O Hf Hf O O O O Hf O Hf Hf Hf Hf Hf O O O O Hf O Hf O Hf Hf O O O O Hf O O Hf O Hf Hf Hf O O Hf Hf O Hf Hf O O O O Hf O O O O O O O O O O Zr W O O O O O O O O W O O O O O O W Zr W O O O O Zr O Zr", "tags": "1000001001111010101000100000111111001100000110100011111111101111011010001222122122122221111112211121212112121222112111222112211122122121112212211111111111111111111111111111", "positions_angstrom": [[4.448, 6.833, 11.84], [4.351, 6.326, 8.862], [2.448, 8.462, 8.013], [2.838, 4.144, 6.173], [7.627, 9.33, 5.315], [5.653, 1.527, 7.762], [5.258, 0.642, 9.04], [7.677, 0.293, 6.01], [6.146, 0.677, 6.443], [8.093, 2.202, 14.85], [8.405, 7.041, 12.568], [3.884, 6.426, 10.392], [5.47, 0.092, 12.584], [7.079, 5.138, 6.115], [8.688, 7.001, 15.256], [1.261, 4.443, 6.423], [0.747, 5.948, 10.095], [0.442, 7.311, 6.364], [3.7, 9.921, 10.87], [1.574, 8.473, 6.63], [0.241, 3.421, 5.622], [9.214, 2.897, 5.938], [3.139, 1.582, 12.194], [8.537, 1.519, 5.279], [8.112, 7.9, 5.945], [5.745, 7.101, 8.704], [7.882, 7.853, 7.566], [10.353, 6.924, 7.814], [1.926, 3.665, 10.586], [9.234, 2.416, 12.394], [0.275, 7.313, 9.379], [8.733, 3.208, 13.749], [8.389, 7.755, 11.111], [9.835, 3.795, 10.164], [7.291, 6.694, 8.555], [4.309, 4.074, 6.851], [7.521, 4.181, 13.24], [7.73, 7.391, 14.034], [3.362, 9.729, 8.361], [4.557, 2.524, 7.164], [8.149, 4.062, 5.554], [8.451, 0.153, 7.427], [8.473, 1.536, 8.296], [9.781, 8.094, 10.386], [3.784, 0.22, 9.496], [7.405, 5.312, 7.707], [1.464, 8.385, 9.277], [3.285, 7.091, 7.927], [7.002, 2.208, 8.366], [9.685, 7.836, 5.511], [3.825, 0.086, 12.345], [9.912, 8.86, 17.68], [7.558, 9.167, 11.24], [3.23, 7.036, 12.818], [4.857, 4.764, 16.3], [6.423, 9.272, 12.425], [3.093, 2.582, 10.878], [8.94, 1.409, 9.854], [10.558, 7.42, 17.38], [4.376, 4.826, 8.286], [8.853, 2.702, 10.84], [7.823, 6.617, 10.063], [4.576, 3.289, 11.001], [0.767, 4.394, 9.673], [0.984, 4.418, 8.042], [2.941, 1.595, 9.596], [5.258, 2.99, 13.562], [9.368, 2.627, 7.536], [7.217, 8.955, 13.808], [7.318, 6.586, 5.381], [1.026, 5.926, 5.785], [5.529, 4.662, 5.926], [4.363, 9.48, 20.332], [4.828, 5.891, 22.764], [7.315, 0.645, 24.523], [4.828, 9.39, 22.766], [10.088, 6.028, 20.412], [7.357, 5.891, 22.566], [2.11, 5.887, 22.588], [8.357, 0.509, 20.337], [7.314, 4.142, 24.521], [4.516, 0.637, 24.584], [5.654, 0.703, 20.956], [9.755, 7.639, 24.587], [2.07, 4.138, 24.544], [7.315, 7.648, 24.516], [10.084, 2.384, 22.772], [2.938, 9.425, 18.853], [9.456, 9.272, 20.56], [6.764, 1.082, 19.161], [8.526, 7.447, 20.795], [10.987, 7.771, 20.944], [2.192, 4.437, 13.875], [7.357, 9.398, 22.562], [3.367, 5.888, 24.167], [4.195, 0.955, 15.664], [3.493, 5.799, 20.536], [5.702, 4.519, 18.215], [11.202, 0.636, 23.067], [9.6, 2.272, 20.412], [8.608, 9.389, 24.151], [5.83, 5.752, 19.88], [2.111, 9.389, 22.586], [7.26, 3.194, 10.93], [9.952, 4.074, 14.379], [3.366, 2.387, 24.167], [2.238, 9.291, 15.694], [11.199, 4.136, 23.069], [8.334, 2.593, 18.787], [8.608, 5.889, 24.154], [3.366, 9.388, 24.168], [10.084, 9.387, 22.77], [3.937, 7.645, 20.926], [10.084, 2.022, 16.579], [7.359, 2.387, 22.564], [1.732, 0.605, 19.365], [3.0, 2.39, 19.066], [10.825, 0.617, 20.949], [8.607, 2.385, 24.153], [4.515, 7.638, 24.583], [5.946, 4.141, 23.048], [4.213, 2.271, 20.67], [7.155, 7.193, 19.294], [2.112, 2.382, 22.585], [4.83, 2.39, 22.768], [5.232, 6.716, 15.938], [3.854, 10.053, 17.069], [11.053, 2.474, 19.1], [5.945, 7.642, 23.045], [5.947, 0.64, 23.047], [6.164, 8.756, 19.834], [2.071, 7.64, 24.544], [9.754, 4.135, 24.585], [4.953, 8.568, 16.478], [11.2, 7.638, 23.069], [1.514, 5.378, 19.713], [3.101, 0.564, 20.838], [5.813, 2.888, 19.57], [2.071, 0.64, 24.544], [9.757, 0.635, 24.586], [10.02, 4.127, 21.05], [10.085, 5.888, 22.775], [4.514, 4.14, 24.582], [1.962, 0.753, 17.306], [9.902, 9.737, 16.322], [1.912, 3.909, 18.299], [2.448, 8.016, 14.292], [6.55, 6.346, 17.462], [6.313, 6.645, 14.332], [0.81, 7.655, 14.018], [7.664, 0.702, 17.28], [1.156, 1.927, 14.419], [8.935, 5.825, 18.778], [2.643, 3.262, 16.285], [3.029, 9.639, 13.347], [8.326, 2.315, 16.796], [0.649, 4.692, 16.641], [5.436, 5.522, 12.156], [3.737, 4.916, 18.621], [8.222, 4.178, 16.723], [3.998, 4.11, 21.33], [5.441, 8.066, 11.948], [1.239, 3.638, 15.034], [4.7, 2.8, 15.61], [5.989, 3.822, 12.168], [6.123, 2.706, 16.998], [5.047, 0.287, 18.498], [8.527, 8.672, 18.516], [3.187, 6.808, 15.402], [0.886, 0.381, 15.791], [10.675, 9.715, 18.877], [9.42, 5.87, 16.756]]}, "run_times": ["melt and quench of 2 cells with the learned potential PET-MAD, 64 runs (172 atoms): 2,809 to 6,011 s each on 4 vCPUs (AMD EPYC, Intel Xeon).", "r²SCAN relaxation, 128 runs (172 atoms): 131 to 934 s each on 16 vCPUs (AMD EPYC, Intel Xeon).", "HSE06 single point, 4 runs (172 atoms): 763 to 1,164 s each on 16 vCPUs (Intel Xeon)."]}